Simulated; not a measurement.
{"formula": "ScZnGa4", "space_group": "Immm", "property": "plasma frequency and Fermi velocity", "method": {"name": "r²SCAN", "program": "The DFT code and BoltzTraP2 26.3.1", "known_error": "In our tests on 28 metals, its plasma frequencies missed the measured ones by 13% in the median and were mostly too high, most of all in the magnets Fe and FeSn, at 1.7 and 2.6 times the measured."}, "notes": ["BoltzTraP2 interpolated the bands from 820 irreducible k-points. The sums over the Fermi surface are at 300 K, without spin–orbit coupling. The plasma frequency is Drude's, unscreened. All electrons are taken to have one mean free path λ, which isn't calculated. Correlations that make electrons heavier are left out."], "structure": {"cell": {"a": 4.142, "b": 5.799, "c": 8.463}, "sites": [["Sc", "2a", 0, 0, 0], ["Zn", "2d", 0.5, 0, 0.5], ["Ga", "8l", 0, 0.2392, 0.3373]], "relaxed_in": "r²SCAN", "starting_structure": "a calculated one from the Alexandria database"}, "values": {"plasma_frequency_eV": 6.3, "rms_fermi_velocity_1e5_m_per_s": 9.75, "resistivity_times_mean_free_path_1e-16_ohm_m2": 12.8, "lowest_plasma_frequency_eV": 5.82, "highest_plasma_frequency_eV": 7.09, "resistivity_times_mean_free_path_along_best_axis_1e-16_ohm_m2": 10.9, "resistivity_times_mean_free_path_along_worst_axis_1e-16_ohm_m2": 14.4}, "ground_state": {"method": "r²SCAN", "program": "dft", "energy_above_hull_meV_per_atom": 63, "magnetic_order": "none"}, "notes_on_the_results": {"notes": ["The plasma frequency is 7.09 eV along c, 5.92 along b and 5.82 along a, with a root mean square of 6.30. On their own k-mesh, these sums have 0.27 states per eV and atom at the Fermi level.", "The resistivity times λ is 10.9 × 10⁻¹⁶ Ω m² along c, 13.7 along b and 14.4 along a, with a harmonic mean of 12.8."]}, "run_times": {"this_property": ["r²SCAN single point with band energies (6 atoms, 576 k-points, bands at 136 k-points): 11 s on 4 vCPUs (AMD EPYC).", "r²SCAN single point with band energies, 4 runs (6 atoms, 576 k-points): from 7 s (bands at 331 k-points) to 11 s (bands at 820 k-points) on 16 vCPUs (AMD EPYC), summing to 34 s.", "BoltzTraP2, band interpolation and Boltzmann transport, 3 runs (6 atoms, 5 bands): from 10 s (136 irreducible k-points) to 14 s (820 irreducible k-points) on 4 vCPUs (AMD EPYC), summing to 35 s.", "Together these used 12 vCPU-minutes."]}}